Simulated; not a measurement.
{"formula": "Cs3SmU2S6", "space_group": "C2/m", "property": "band gap", "method": {"name": "HSE06, without phonons or spin–orbit coupling", "program": "our DFT code", "known_error": "We have no test on such magnets, and in our tests on four magnetic dioxides of actinides HSE06 missed the measured gap by 0.3 eV on average."}, "notes": ["The least direct gap is taken within one spin.", "Real 4f levels can lie within the gap, and absorb light below it.", "HSE06 with spin–orbit coupling isn't set up here for magnets.", "Spin–orbit coupling, which is left out, splits a partly filled f shell, and may change this gap markedly.", "Coordinates of k are in the reciprocal axes of the conventional cell.", "The remaining notes are on the crystal's structure and ground state.", "Sm is calculated as trivalent, with its 4f electrons held in the core, so their moment and levels are left out. Its PAW file is pslibrary's, regenerated with an added f projector that was set by agreement with VASP.", "A partly filled 5f shell has several states in r²SCAN, and a calculation can end in one that is up to 0.1 eV per atom above the lowest, with another gap and another ranking of the magnetic orders.", "The ground state's moments on uranium are the spins alone, without the orbital moments that spin–orbit coupling brings. The real moments on uranium, and their order, may be quite different, or they may vanish.", "r²SCAN puts the filled 5f levels of uranium too high and the empty ones too low, which can close a gap, and then makes its magnetic order unreliable.", "The ground state's values with spin–orbit coupling are our DFT code's without it, plus the changes that VASP finds in r²SCAN, since our DFT code can't add it with our PAW files that hold 4f electrons in the core.", "r²SCAN+rVV10 can give a metal moments that are too large, or that the real one lacks, and can choose the wrong order."], "caution": "The crystal's structure or ground state is in some doubt; see the notes after the results.", "structure": {"cell": {"a": 7.207, "b": 12.498, "c": 8.393, "beta": 106.7}, "sites": [["Cs", "2a", 0, 0, 0], ["Cs", "4g", 0, 0.3343, 0], ["Sm", "2d", 0, 0.5, 0.5], ["U", "4h", 0, 0.167, 0.5], ["S", "4i", 0.2282, 0, 0.6856], ["S", "8j", 0.2287, 0.3334, 0.6864]], "relaxed_in": "r²SCAN+rVV10", "starting_structure": "a calculated one from the Alexandria database"}, "values": {"band_gap_eV": 0.36, "gap_type": "indirect", "valence_top_at": "Γ", "conduction_bottom_at": "zone-boundary point k = (0.5, 0.5, −0.5)", "least_direct_gap_eV": 0.55, "least_direct_gap_at": "zone-boundary point k = (0.5, 0.5, −0.5)", "band_gap_with_spin_orbit_eV": null}, "ground_state": {"method": "r²SCAN+rVV10", "program": "our DFT code", "energy_above_hull_meV_per_atom": 0, "band_gap_eV": 0.0, "band_gap_with_spin_orbit_eV": 0.0, "magnetic_order_without_4f_moments": "ferromagnetic", "kind_of_order_is_decided_in_this_method": false}, "notes_on_the_results": {"notes": ["Both edges belong to the majority spin.", "The remaining notes are on the crystal's structure and ground state.", "The magnetic order is undecided, since the lowest states are too close to rank with confidence.", "The ground state's bands, in r²SCAN+rVV10, touch or overlap only slightly, and that functional can close a real gap.", "Spin–orbit coupling takes the ground state's density of states at the Fermi level from 0.18 to 0.00 per eV per atom."]}, "run_times": {"this_property": ["Our DFT code, HSE06 single point with band energies, 2 runs (12 atoms, 45 k-points, bands at 7 k-points, spin-polarised): 23 to 29 min each on 16 vCPUs (AMD EPYC).", "Our DFT code, HSE06 single point with band energies (12 atoms, 45 k-points, bands at 7 k-points, spin-polarised): 7.7 min on 32 vCPUs (AMD EPYC).", "Our DFT code, PBEsol+U single point, with its SCF unconverged (12 atoms, 8 k-points, spin-polarised): 1.8 min on 4 vCPUs (AMD EPYC).", "Our DFT code, PBEsol+U single point, 2 runs (12 atoms, 8 k-points, spin-polarised): 8 to 82 s each on 4 vCPUs (AMD EPYC).", "Our DFT code, PBEsol+U search for the lowest filling of the orbitals (12 atoms, 8 k-points, spin-polarised, light settings): 61 s on 4 vCPUs (AMD EPYC).", "Together these used 18 vCPU-hours."]}}